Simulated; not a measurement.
{"formula": "Ba2Tb2Mn4O11", "space_group": "Ibam", "property": "refractive index and optical absorption", "method": {"name": "r²SCAN+U by independent particles, moved to HSE06's gap, without excitons, local fields, phonons or spin–orbit coupling", "program": "our DFT code", "known_error": "We have no test on magnets or with 4f electrons held in the core, and in our tests on 54 other crystals with direct gaps over 1.2 eV, it missed the refractive index measured below the gap by 3% on average."}, "notes": ["In a magnet one shift for all transitions is crude, and those within an ion's own shell, which colour many such crystals, are missing. The 4f electrons of Tb are held in the core, so every transition from or to them is missing, and the real crystal can absorb light below these onsets.", "The onsets share the error of HSE06's gap. In our tests on 44 magnetic insulators of 3d metals, HSE06 missed the measured gap, mostly an edge of absorption, by 0.7 eV on average, and was usually too wide.", "Coordinates of k are in the reciprocal axes of the conventional cell.", "The remaining notes are on the crystal's structure and ground state.", "Tb is calculated as trivalent, with its 4f electrons held in the core, so their moment and levels are left out. Its PAW file is pslibrary's, regenerated with an added f projector that was set by agreement with VASP.", "Tb's filled 4f level can really lie above the anions' bands, and narrow the gap greatly.", "In our tests on oxides, the gap in r²SCAN with a U missed measured ones by 0.5 eV on average, and was about as often too wide as too narrow.", "r²SCAN+U can choose the wrong magnetic order, or give one to a crystal that really has none."], "structure": {"cell": {"a": 8.189, "b": 15.297, "c": 7.551}, "sites": [["Ba", "8j", 0.2482, 0.2481, 0], ["Tb", "8j", 0.2243, 0.9948, 0], ["Mn", "8g", 0, 0.1248, 0.25], ["Mn", "8g", 0, 0.3881, 0.25], ["O", "4a", 0, 0, 0.25], ["O", "8g", 0, 0.2481, 0.25], ["O", "8j", 0.0276, 0.8837, 0], ["O", "8j", 0.0432, 0.4062, 0], ["O", "16k", 0.2294, 0.4007, 0.2825]], "relaxed_in": "r²SCAN+U (U = 1.7 eV on Mn)", "starting_structure": "a calculated one from the Materials Project"}, "values": {"refractive_index_at_long_wavelengths": 2.21, "electronic_permittivity": 4.88, "refractive_index_at_589_nm": 2.32, "refractive_index_at_589_nm_by_polarisation": {"along a": 2.39, "along b": 2.3, "along c": 2.26}, "birefringence_at_long_wavelengths": 0.059, "birefringence_at_589_nm": 0.13, "abbe_number": 12, "onset_of_direct_absorption_at_1_per_μm_eV": 3.12, "onset_above_band_gap_eV": 0.19, "onset_of_direct_absorption_at_10_per_μm_eV": 3.24, "direct_absorption_at_589_nm_per_μm": 0, "efficiency_of_an_ideal_solar_cell_0.5_μm_thick_by_direct_absorption_percent": 3.1}, "ground_state": {"method": "r²SCAN+U", "program": "our DFT code", "energy_above_hull_meV_per_atom": 3, "magnetic_order_without_4f_moments": "antiferromagnetic"}, "notes_on_the_results": {"notes": ["Every transition is moved up by 1.35 eV, which makes the least direct gap 3.11 eV, as in HSE06. The band gap in HSE06 is 2.93 eV, and without phonons nothing is absorbed between the two.", "The transition across r²SCAN+U's least direct gap, at the zone-boundary point k = (0.5, 0.5, 0), is weak: its Kane energy 2|p|²/m is 0.12 eV, as a mean over polarisations (0.32 along a, 0.05 along b and 0.00 along c). No transition at that point up to 3.0 eV higher has a mean Kane energy of 1 eV.", "Some polarisation reaches 1 per μm at 3.11 eV, and at 3.25 eV all of them do, a spread of 0.14 eV. By axis, it is first reached at 3.11 eV along a, 3.25 eV along b and 3.16 eV along c.", "Up to 10 eV, the mean ε₂, smoothed by 0.1 eV, has peaks of 3.2 at 3.4 eV, 3.9 at 4.6 eV and 4.6 at 7.0 eV.", "Sunlight (AM1.5G) offers 2.3 mA/cm² above the band gap of 2.93 eV, of which a film 500 nm thick on a mirror, with no reflection at its front, absorbs 1.3 by direct transitions. With only the radiative loss of a perfect absorber with that gap, a film's efficiency would be 3.1%."]}, "run_times": {"this_property": ["Our DFT code, HSE06 single point with band energies (38 atoms, 16 k-points, bands at 3 k-points, spin-polarised): 15 min on 16 vCPUs (AMD EPYC).", "Our DFT code, r²SCAN+U single point with independent-particle optics (38 atoms, 96 k-points, 48-point k-mesh for the optics, 354 bands, k·p interpolation between the k-points, spin-polarised): 4.2 min on 16 vCPUs (AMD EPYC).", "Our DFT code, r²SCAN+U single point with independent-particle optics (38 atoms, 96 k-points, 1 k-point for the optics, 133 empty bands, spin-polarised): 2.4 min on 16 vCPUs (AMD EPYC).", "Together these used 5.8 vCPU-hours."]}}